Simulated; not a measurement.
{"formula": "K3RuBr6", "space_group": "P2_1/c", "property": "magnetic ordering temperature, exchange couplings and magnons", "method": {"name": "r²SCAN+rVV10 fit to collinear orders' energies, with a classical Monte Carlo", "program": "The DFT code and UppASD 6.0.2", "known_error": "On insulators in our tests, it came within a quarter of the measured ordering temperature for 8 of 17, and was mostly too high."}, "notes": ["These values belong to the calculated collinear order, which may well not be the real one, and another order would have others.", "The couplings are from the energies of collinear orders, with the relaxed crystal held. 13 runs were made, in cells of up to 40 atoms. The k-meshes have 16 to 36 points.", "The magnons are from linear spin-wave theory without anisotropy.", "The Curie–Weiss temperature is much rougher than an ordering temperature, and can have the wrong sign where couplings compete.", "A coupling's neighbours are the number of such pairs that an atom of its first site has, on average.", "With the same couplings, quantum spins S would have mean-field and Curie–Weiss temperatures (S + 1)/S times as large as these classical ones.", "The remaining notes are on the crystal's structure and ground state.", "Without a U, the gap in r²SCAN+rVV10 of a compound with moments on an open d shell can be several times too narrow.", "r²SCAN+rVV10 can choose the wrong magnetic order, or give one to a crystal that really has none."], "caution": "The crystal's structure or ground state is in some doubt; see the notes after the results.", "values": {"neel_temperature_K": 2.4, "mean_field_temperature_K": 3.8, "curie_weiss_temperature_K": -0.78, "model_keeps_the_order": true, "magnon_bandwidth_meV": 2.6, "fastest_magnon_speed_km_per_s": 1.5, "slowest_magnon_speed_km_per_s": 0.6, "mean_spins_with_what_they_induce_μB": {"Ru": 1.0}, "chief_couplings": [{"pair": "Ru–Ru", "distance_Å": 7.21, "neighbours": 2, "spins": "opposed", "J_meV": -0.33}, {"pair": "Ru–Ru", "distance_Å": 7.6, "neighbours": 4, "spins": "parallel", "J_meV": 0.09}, {"pair": "Ru–Ru", "distance_Å": 7.69, "neighbours": 4, "spins": "opposed", "J_meV": 0.02}, {"pair": "Ru–Ru", "distance_Å": 8.01, "neighbours": 2, "spins": "parallel", "J_meV": 0.02}]}, "structure": {"cell": {"a": 7.21, "b": 8.007, "c": 12.924, "beta": 122.9}, "sites": [["K", "2a", 0, 0, 0], ["K", "4e", 0.2971, 0.0953, 0.7593], ["Ru", "2d", 0.5, 0, 0.5], ["Br", "4e", 0.1745, 0.0227, 0.2807], ["Br", "4e", 0.2607, 0.6573, 0.0547], ["Br", "4e", 0.4051, 0.2222, 0.0536]], "relaxed_in": "r²SCAN+rVV10", "starting_structure": "a calculated one from the Alexandria database"}, "ground_state": {"method": "r²SCAN+rVV10", "program": "dft", "energy_above_hull_meV_per_atom": 35, "magnetic_order": "antiferromagnetic", "kind_of_order_is_decided_in_this_method": false}, "notes_on_the_results": {"notes": ["They are fitted to E = −Σ J e·e over pairs of unit vectors, so a positive J favours parallel spins. There are 4 couplings, out to 8.0 Å, which take in those of longer bonds. The fit misses the energies by 0.01 meV per spin, where those energies span 1.0 meV per spin.", "All of one atom's couplings add up to: Ru +0.99 meV. In such a sum each counts as positive where it favours this order. In the model, parallel spins lie 0.60 meV per spin above this order, with the structure held.", "In the model this order is stable against every small turn, so no spiral, canting or other order lies lower.", "The remaining notes are on the crystal's structure and ground state.", "The magnetic order is undecided, since the lowest states are too close to rank with confidence. The spins lie 7.2 Å or more apart and hardly couple, so they would be paramagnetic at all but the lowest temperatures.", "The gap depends on the order: in r²SCAN+rVV10 and on the same k-points, another state, with a net moment of 1.0 μB per formula unit, has a gap that is 0.09 eV narrower.", "The ground state leaves out spin–orbit coupling, which is strong on Ru, and can change or remove the moments, and with them the order and any gap."]}, "run_times": {"this_property": ["r²SCAN+rVV10 single point, 13 runs (spin-polarised): from 26 s (20 atoms, 36 k-points) to 68 s (40 atoms, 16 k-points) on 16 vCPUs (Intel Xeon), summing to 10 min.", "UppASD, classical Heisenberg Monte Carlo temperature scan with the model's ground state and spin waves (4 spins and 24 couplings per cell, supercells of some thousands of spins): 15 s on 16 vCPUs (Intel Xeon).", "Together these used 2.8 vCPU-hours."]}}